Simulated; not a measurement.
{"formula": "LiTlCuF6", "space_group": "C2/c", "property": "altermagnetism and spin splitting", "method": {"name": "r²SCAN+U (U = 3 eV on Cu)", "program": "dft", "known_error": "Its classing of a given order agreed with a second analysis for all 137 antiferromagnets in our tests, so it is as sure as the calculated order and structure."}, "notes": ["These values belong to the calculated collinear order, which may well not be the real one, and another order would have others.", "The values leave out spin–orbit coupling.", "The remaining notes are on the crystal's structure and ground state.", "In our tests on five chlorides and bromides, the gap in r²SCAN with a U was up to 1.5 eV too narrow. We have tested no fluoride, whose gap may be several eV too narrow.", "r²SCAN+U can choose the wrong magnetic order, or give one to a crystal that really has none.", "Where Cu is beyond divalent, the gap and the moments can be false: r²SCAN with a U gave both to LaCuO₃, whose films are paramagnetic metals (Wang et al., arXiv:2504.07369, 2025).", "With a U, an order of the d orbitals can distort a crystal far more than it really does."], "caution": "The crystal's structure or ground state is in some doubt; see the notes after the results.", "values": {"is_altermagnet": false, "largest_spin_moment_within_a_sphere_μB": 0.81}, "structure": {"cell": {"a": 5.022, "b": 9.06, "c": 9.512, "beta": 91.33}, "sites": [["Li", "4e", 0, 0.3383, 0.25], ["Tl", "4a", 0, 0, 0], ["Cu", "4e", 0, 0.668, 0.25], ["F", "8f", 0.1576, 0.4976, 0.1332], ["F", "8f", 0.1768, 0.17, 0.63], ["F", "8f", 0.1832, 0.1751, 0.1388]], "relaxed_in": "r²SCAN+U (U = 3 eV on Cu)", "starting_structure": "a calculated one from the Alexandria database"}, "ground_state": {"method": "r²SCAN+U", "program": "dft", "energy_above_hull_meV_per_atom": 18, "magnetic_order": "antiferromagnetic", "kind_of_order_is_decided_in_this_method": false}, "notes_on_the_results": {"notes": ["In the calculated order, spins are parallel out to 5.18 Å, and opposed in all of the Cu–Cu pairs at 5.53 Å and in all at 5.63 Å. The real crystal's pattern can be another.", "It isn't an altermagnet, since an inversion takes one spin's atoms to the other's, which makes the two spins' bands the same at every k-point. None of the orders that were searched is one.", "The remaining notes are on the crystal's structure and ground state.", "The crystal's relaxation began in space group P-31c with 18 atoms in the primitive cell, and didn't keep that symmetry.", "The magnetic order is undecided, since the lowest states are too close to rank with confidence.", "The gap depends on the order: in r²SCAN+U and on the same k-points, another state, with a net moment of 1.0 μB per formula unit, has a gap that is 0.11 eV narrower."]}}